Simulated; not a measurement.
{"formula": "Mg2HfO4", "space_group": "C2/m", "property": "lattice thermal conductivity", "of": {"temperature_K": 300}, "method": {"name": "the phonons' Boltzmann equation with three-phonon, four-phonon and isotope scattering, and wave-like tunnelling between branches, on forces from r²SCAN", "program": "The DFT code, phono3py 4.13 and FourPhonon 1.3, with our own scripts for the force constants", "known_error": "In our test of r²SCAN near 300 K on 44 crystals that are bonded in three dimensions, it lay typically 13% above single crystals' measured values and 50% above polycrystals', and one in ten was off by a factor of 2."}, "notes": ["The crystal is taken as perfectly ordered, and any mixing of its elements on one kind of site, as in a solid solution, would usually lower the conductivity, and greatly if their masses differ widely.", "The conductivity is a mean over directions, for the perfect lattice as it is at 0 K, whether or not that survives to this temperature.", "The force constants were fitted to the forces in 206 randomly displaced supercells, with Born charges found by perturbation theory with r²SCAN.", "The strongest bonds set the cubic forces' share, which says little of a loosely held atom.", "The carriers' medians are weighted by the heat that each mode carries, and that of the free path needn't be the product of the other two. These medians follow whichever modes still carry the heat, so more scattering can raise them.", "Branches are counted from the lowest at each wavevector.", "The phonons' mesh has 1,650 wavevectors, and a listed mode's share of the heat is that of all its equivalent wavevectors together. The modes nearest Γ also stand for the longer waves that the mesh misses, so their shares, and those of the lowest frequencies, depend on the mesh.", "Tunnelling between branches is in the conductivity, and is left out of the shares of the heat and of the medians.", "The grains' walls are taken to scatter every phonon. The values by axis within one grain have the bulk crystal's tunnelling.", "An element's sites are numbered in the order in which the structure lists them.", "Wavevectors q are in the reciprocal axes of the conventional cell.", "The values leave out spin–orbit coupling.", "The remaining notes are on the crystal's structure and ground state.", "The gap in r²SCAN is typically 20 to 30% too narrow, by our tests."], "values": {"conductivity_W_per_m_K": 13, "conductivity_by_axis_W_per_m_K": {"a": 9.5, "b": 18, "c": 12}, "principal_conductivities_W_per_m_K": [9.0, 14, 18], "isotopically_pure_conductivity_W_per_m_K": 14, "conductivity_in_100_nm_grains_W_per_m_K": 6.6, "conductivity_by_axis_within_one_100_nm_grain_W_per_m_K": {"a": 4.3, "b": 10, "c": 5.1}, "frequency_below_which_heat_is_carried_in_100_nm_grains_cm-1": {"50%": 97, "90%": 373}, "percent_of_heat_by_the_lowest_three_branches_in_100_nm_grains": 68, "lattice_thermal_diffusivity_mm2_per_s": 5.6, "isochoric_heat_capacity_MJ_per_m3_K": 2.42, "heat_carriers": {"median_free_path_nm": 110, "median_speed_km_per_s": 3.5, "median_lifetime_ps": 29, "percent_of_heat_capacity_that_carries_half_the_heat": 0.49}, "frequency_below_which_heat_is_carried_cm-1": {"50%": 57, "90%": 256}, "percent_of_heat_by_frequency_cm-1": {"0 to 50": 45, "50 to 100": 29, "100 to 150": 9, "150 to 200": 3, "200 to 250": 3, "250 to 300": 2, "300 to 350": 2, "350 to 400": 2, "over 400": 4}, "percent_of_heat_by_branch": {"1": 34, "2": 30, "3": 20, "4": 2, "5": 2, "6": 1, "7 to 21": 10}, "modes_that_carry_the_most_heat": [{"branch": 1, "at": "q = (1/5, 0, 0)", "equivalent_wavevectors": 2, "frequency_cm-1": 23, "speed_km_per_s": 3.8, "lifetime_ps": 470, "percent_of_heat": 5.1}, {"branch": 1, "at": "q = (0, 0, 1/11)", "equivalent_wavevectors": 2, "frequency_cm-1": 23, "speed_km_per_s": 3.9, "lifetime_ps": 380, "percent_of_heat": 4.1}, {"branch": 2, "at": "q = (0, 1/15, 0)", "equivalent_wavevectors": 2, "frequency_cm-1": 29, "speed_km_per_s": 4.2, "lifetime_ps": 240, "percent_of_heat": 3.6}, {"branch": 1, "at": "q = (0, 1/15, 1/11)", "equivalent_wavevectors": 4, "frequency_cm-1": 30, "speed_km_per_s": 3.9, "lifetime_ps": 140, "percent_of_heat": 2.9}, {"branch": 1, "at": "q = (1/5, 0, −1/11)", "equivalent_wavevectors": 2, "frequency_cm-1": 17, "speed_km_per_s": 2.2, "lifetime_ps": 680, "percent_of_heat": 2.4}, {"branch": 2, "at": "q = (1/5, 0, 0)", "equivalent_wavevectors": 2, "frequency_cm-1": 23, "speed_km_per_s": 3.9, "lifetime_ps": 210, "percent_of_heat": 2.4}, {"branch": 1, "at": "q = (0, 1/15, 0)", "equivalent_wavevectors": 2, "frequency_cm-1": 15, "speed_km_per_s": 2.4, "lifetime_ps": 460, "percent_of_heat": 2.3}, {"branch": 3, "at": "q = (0, 1/15, 1/11)", "equivalent_wavevectors": 4, "frequency_cm-1": 63, "speed_km_per_s": 6.7, "lifetime_ps": 38, "percent_of_heat": 2.3}], "heat_capacity_weighted_anharmonic_linewidth_percent_of_frequency": 1.9, "cubic_forces_at_classical_thermal_displacements_percent_of_harmonic": 15, "four_phonon_percent_of_heat_carrying_phonons_scattering": 9, "tunnelling_percent_of_conductivity": 2}, "structure": {"cell": {"a": 10.979, "b": 3.302, "c": 5.133, "beta": 106.39}, "sites": [["Mg", "4i", 0.3538, 0, 0.4777], ["Hf", "2a", 0, 0, 0], ["O", "4i", 0.1628, 0, 0.3217], ["O", "4i", 0.4478, 0, 0.2057]], "relaxed_in": "r²SCAN", "starting_structure": "a calculated one from the Alexandria database"}, "ground_state": {"method": "r²SCAN", "program": "dft", "energy_above_hull_meV_per_atom": 90, "magnetic_order": "none"}, "notes_on_the_results": {"notes": ["The direction of the lowest principal value lies 18° from a.", "The conductivity would be 10% higher without four-phonon scattering, and 1% lower in the relaxation-time approximation.", "Our own correction for the longest sound waves, which phono3py's mesh samples poorly, gives 16% of the conductivity.", "Tunnelling isn't calculated again for the mean values without four-phonon scattering, with one isotope of each element and in grains, but is held at 0.30 W/(m K).", "By the fitted force constants, the lowest optical mode at Γ is 143 cm⁻¹, moving the atoms mostly along b, with 37% of its kinetic energy on Hf, 34% on Mg and 28% on O (22% on O1); and the lowest mode of the waves that double the cell, at q = (1, 0, 1/2), is 55 cm⁻¹, moving the atoms mostly along b, with 78% of its kinetic energy on Hf and 14% on O.", "A separate calculation of its harmonic spectrum, by frozen waves, found no imaginary mode at its own wavevectors."]}, "run_times": {"this_property": ["Drawing of randomly displaced supercells: 2 s on 4 vCPUs (AMD EPYC).", "r²SCAN single point, 210 runs: from 5 s (21 atoms, 12 k-points) to 26 s (35 atoms, 12 k-points) on 4 vCPUs (AMD EPYC), summing to 42 min.", "r²SCAN DFPT permittivity and Born charges with their ground state (7 atoms, 120 k-points, further k-points of its own for the field's response): 9 s on 16 vCPUs (AMD EPYC).", "phono3py and FourPhonon, phonon Boltzmann transport with three-phonon scattering and randomly sampled four-phonon processes, after a fit of force constants to given forces (7 atoms, 1,650 three-phonon q-points): 6.3 min on 16 vCPUs (AMD EPYC).", "Together these used 4.5 vCPU-hours."]}}